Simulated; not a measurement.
{"formula": "CaSc2In9", "space_group": "P4/mmm", "property": "electric field gradients and quadrupole couplings", "method": {"name": "r²SCAN", "program": "dft", "known_error": "In our tests on 74 crystals, 83 quadrupole couplings of various elements lay typically 10% from the measured ones, and within 25% four times in five, though small ones can be far off."}, "notes": ["The gradients are for atoms at rest. Vzz is the tensor's principal value of largest size. A coupling is the size of eQVzz/h, for the isotope's tabulated quadrupole moment Q (Stone, IAEA, INDC(NDS)-0833, 2021). A site's number counts its element's sites in the structure's order.", "Spin–orbit coupling is left out, which can move the gradients at and beside In. In our tests it moved some heavy elements' by next to nothing, and Bi's in Bi₂Se₃ by over half."], "caution": "Some of these results are doubtful; see the notes after them.", "structure": {"cell": {"a": 4.548, "c": 13.688}, "sites": [["Ca", "1a", 0, 0, 0], ["Sc", "2g", 0, 0, 0.3406], ["In", "1c", 0.5, 0.5, 0], ["In", "2e", 0, 0.5, 0.5], ["In", "2h", 0.5, 0.5, 0.3359], ["In", "4i", 0, 0.5, 0.1747]], "relaxed_in": "r²SCAN", "starting_structure": "a calculated one from the Alexandria database"}, "values": {"sites": {"Ca": {"Vzz_1e21_V_per_m2": 0.77, "asymmetry": 0.0, "isotope": "43Ca", "quadrupole_coupling_size_MHz": 0.755, "highest_NQR_line_MHz": 0.162}, "Sc": {"Vzz_1e21_V_per_m2": -0.49, "asymmetry": 0.0, "isotope": "45Sc", "quadrupole_coupling_size_MHz": 2.58, "highest_NQR_line_MHz": 0.553}, "In1": {"Vzz_1e21_V_per_m2": 7.34, "asymmetry": 0.0, "Vzz_axis": "along c", "isotope": "115In", "quadrupole_coupling_size_MHz": 137, "highest_NQR_line_MHz": 22.8}, "In2": {"Vzz_1e21_V_per_m2": 11.3, "asymmetry": 0.12, "Vzz_axis": "at right angles to c", "isotope": "115In", "quadrupole_coupling_size_MHz": 212, "highest_NQR_line_MHz": 35.2}, "In3": {"Vzz_1e21_V_per_m2": 9.74, "asymmetry": 0.0, "Vzz_axis": "along c", "isotope": "115In", "quadrupole_coupling_size_MHz": 182, "highest_NQR_line_MHz": 30.3}, "In4": {"Vzz_1e21_V_per_m2": 8.61, "asymmetry": 0.12, "Vzz_axis": "at right angles to c", "isotope": "115In", "quadrupole_coupling_size_MHz": 161, "highest_NQR_line_MHz": 26.8}}}, "ground_state": {"method": "r²SCAN", "program": "dft", "energy_above_hull_meV_per_atom": 19, "magnetic_order": "none"}, "notes_on_the_results": {"notes": ["By Löwdin's projections, In2's p orbital along the axis of Vzz holds 0.58 electrons, and the two across it 0.77 each on average; In3's p orbital along the axis of Vzz holds 0.59 electrons, and the two across it 0.77 each on average; In4's p orbital along the axis of Vzz holds 0.58 electrons, and the two across it 0.74 each on average. These counts move charge from anions to cations, so they compare only between sites with like neighbours, and to about 0.03 electron. In our tests an imbalance of under 0.2 electron followed the gradient poorly.", "At Ca and Sc, a coarser mesh of k-points may change the gradient by up to a quarter, or by 0.04 × 10²¹ V/m² where it is small."]}, "run_times": {"this_property": ["r²SCAN single point with electric field gradients (12 atoms, 726 k-points): 13 s on 16 vCPUs (AMD EPYC).", "r²SCAN single point with electric field gradients (12 atoms, 324 k-points): 22 s on 4 vCPUs (AMD EPYC).", "r²SCAN single point (12 atoms, 324 k-points): 32 s on 4 vCPUs (AMD EPYC).", "Together these used 7.1 vCPU-minutes."]}}